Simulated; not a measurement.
{"formula": "K3LuP2", "space_group": "Ibam", "property": "refractive index and optical absorption", "method": {"name": "r²SCAN+rVV10 by independent particles, moved to HSE06's gap, without excitons, local fields, phonons or spin–orbit coupling", "program": "dft", "known_error": "In our tests on 54 crystals with direct gaps over 1.2 eV, it missed the refractive index measured below the gap by 3% on average, while Abbe numbers were about a quarter too high, and absorption near the edge was often only half the measured."}, "notes": ["The onsets share the error of HSE06's gap. In our tests on 150 semiconductors to which it gave 1 to 4 eV, HSE06 missed the measured gap by 0.3 eV on average, and was up to about 1 eV too narrow in ionic ones.", "The remaining notes are on the crystal's structure and ground state.", "The gap in r²SCAN+rVV10 is typically 20 to 30% too narrow, by our tests."], "structure": {"cell": {"a": 7.707, "b": 14.778, "c": 6.886}, "sites": [["K", "4a", 0, 0, 0.25], ["K", "8j", 0.2102, 0.3088, 0], ["Lu", "4b", 0.5, 0, 0.25], ["P", "8j", 0.1907, 0.5972, 0]], "relaxed_in": "r²SCAN+rVV10", "starting_structure": "a calculated one from the Open Quantum Materials Database"}, "values": {"refractive_index_at_long_wavelengths": 2.27, "electronic_permittivity": 5.16, "refractive_index_at_589_nm": 2.56, "refractive_index_at_589_nm_by_polarisation": {"along a": 2.49, "along b": 2.54, "along c": 2.66}, "birefringence_at_long_wavelengths": 0.12, "birefringence_at_589_nm": 0.172, "abbe_number": null, "onset_of_direct_absorption_at_1_per_μm_eV": 2.64, "onset_above_band_gap_eV": 0.86, "onset_of_direct_absorption_at_10_per_μm_eV": 2.78, "direct_absorption_at_589_nm_per_μm": 0, "efficiency_of_an_ideal_solar_cell_0.5_μm_thick_by_direct_absorption_percent": 8.1}, "ground_state": {"method": "r²SCAN+rVV10", "program": "dft", "energy_above_hull_meV_per_atom": 21, "magnetic_order": "none"}, "notes_on_the_results": {"notes": ["Every transition is moved up by 0.32 eV, which makes the least direct gap 1.78 eV, as in HSE06. That is also its band gap.", "The transition across r²SCAN+rVV10's least direct gap, at Γ, is forbidden or nearly so: its Kane energy 2|p|²/m is under 0.01 eV. The first transition at that point whose mean Kane energy is 1 eV or more lies 0.88 eV higher.", "Direct absorption that is under 1 per μm, but can still matter in a thick piece, begins at the least direct gap of 1.78 eV.", "Some polarisation reaches 1 per μm at 2.45 eV, and at 2.65 eV all of them do, a spread of 0.20 eV. By axis, it is first reached at 2.45 eV along a, 2.52 eV along b and 2.65 eV along c.", "Up to 9 eV, the mean ε₂, smoothed by 0.1 eV, has peaks of 7.8 at 3.6 eV and 6.9 at 5.0 eV.", "The mean index rises by 0.3805 from 656 to 486 nm, for an Abbe number of 4.1, which doesn't count, since the crystal absorbs at or near those wavelengths.", "Sunlight (AM1.5G) offers 20.2 mA/cm² above the band gap of 1.78 eV, of which a film 500 nm thick on a mirror, with no reflection at its front, absorbs 6.1. With only the radiative loss of a perfect absorber with that gap, a film's efficiency would be 8.1%."]}, "run_times": {"this_property": ["HSE06 single point with band energies (12 atoms, 48 k-points, bands at 1 k-point): 29 s on 16 vCPUs (Intel Xeon).", "r²SCAN+rVV10 single point with independent-particle optics (12 atoms, 48 k-points, 140 bands, k·p interpolation between the k-points): 57 s on 4 vCPUs (Intel Xeon).", "r²SCAN+rVV10 single point with independent-particle optics (12 atoms, 48 k-points, 1 k-point for the optics, 30 empty bands): 54 s on 4 vCPUs (Intel Xeon).", "Together these used 15 vCPU-minutes."]}}